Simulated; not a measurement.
{"material": "amorphous La₆₈Si₂₃Hf₉ oxide", "family": "amorphous high-κ oxides", "design": {"base": "La", "second": "Si", "second_percent": 23, "third": "Hf", "third_percent": 9, "fourth": null, "fourth_percent": 0, "nitrogen": 0}, "nominal_atomic_percent": {"Hf": 3.38, "La": 25.56, "O": 62.41, "Si": 8.65}, "method": "One cell of this glass, which learned potentials quenched from the melt and DFT then relaxed. One cell's values scatter about the glass's. Springs kept the hot anions from pairing. So fast a quench leaves more disorder than a real glass has, and the composition may really crystallise or unmix. VASP then calculated the cells in r²SCAN+rVV10 at one k-point, without spin. A cell counts as relaxed if no force is over 0.15 eV/Å. A learned potential proposes how the ions follow a strain or a field, and directions in which it slides are pinned. That can leave one cell's modulus a fifth too high. The moduli are Voigt's averages, an upper bound. Neighbours are counted within 1.32 times the cation's usual distance to its three nearest anions, and their means are over the cations. The mean bond length averages each kind of bond's median. The formation energy is from the elements' crystals and molecules, whose runs had their own cutoff and k-meshes, with no correction. The electrons' responses are plain r²SCAN's. The spectrum is of independent electrons on a finer mesh, with the empty bands raised by HSE06's shift. Tauc's line is fitted where α is 30,000 to 200,000 per cm, and no gap is given where it ends well below the cells' lowest transitions. The index is at 633 nm, from ε∞ in a finite field, with that spectrum's dispersion.", "check_against_measurements": {"summary": "Against measurements on dense films and bulk glasses of oxides and oxynitrides, this method's mean error, and its root-mean-square error in a change, were: density 1% low and 5% (45 cases); Young's modulus 18% low and 21% (29 cases); index 1% high and 3% (34 cases); dielectric constant κ 3% low and 37% (76 cases); Tauc gap 13% low and 23% (31 cases, and 1 with no value). Over amorphous materials of all sorts, they were 1% high and 2% for 50 bond lengths, and 1% high and 13% for 53 coordination numbers. No formation energy or thermal conductivity was compared.", "properties": {"density": {"bar": "met", "least_change_taken_as_resolved": "12%"}, "Young's modulus": {"bar": "missed, with an error in a change of 21% (23% among films), against a bar of 11% and 64% for predicting no change", "least_change_taken_as_resolved": "26%"}, "refractive index": {"bar": "missed, with an error in a change of 4.1% among films, against a bar of 3.5% and 19% for predicting no change", "least_change_taken_as_resolved": "7%"}, "dielectric constant κ": {"bar": "missed, with an error in a change of 37% (45% among films), against a bar of 15% and 90% for predicting no change", "least_change_taken_as_resolved": "57%"}, "Tauc gap": {"bar": "missed, with an error in a change of 23%, against a bar of 9% and 39% for predicting no change", "least_change_taken_as_resolved": "26%"}, "mean bond length": {"bar": "missed, with an error in a change of 2.7% among films, against a bar of 2% and 22% for predicting no change", "least_change_taken_as_resolved": "4%"}, "mean coordination number": {"bar": "missed, with an error in a change of 13% (15% among films), against a bar of 10% and 69% for predicting no change", "least_change_taken_as_resolved": "17%"}}}, "known_limit": "In the comparison with measurements, five of nine films with much La or Zr had a calculated κ of 1.6 to 1.8 times the measured one, though two of LaLuO₃ had a third too little. So a rise in κ that comes from adding either may not be real.", "atoms_in_the_cell": {"Hf": 3, "La": 26, "O": 63, "Si": 9}, "density_g_per_cm3": 5.802, "youngs_modulus_gpa": 85.945, "mean_coordination": 6.289, "mean_bond_length_angstrom": 2.332, "formation_energy_ev_per_atom": -3.597, "bulk_modulus_gpa": 82.305, "shear_modulus_gpa": 32.409, "failures": [], "structure_from_the_learned_potential": {"cubic_cell_side_angstrom": 11.583, "positions_angstrom": {"Hf": [[0.248, 9.699, 3.986], [9.038, 1.523, 11.229], [9.702, 10.297, 1.083]], "La": [[0.658, 0.843, 1.456], [8.105, 2.219, 7.222], [1.814, 3.878, 3.12], [2.297, 8.605, 1.075], [2.443, 3.113, 6.708], [7.504, 10.292, 9.879], [10.851, 1.661, 4.76], [1.343, 11.513, 9.663], [4.839, 6.295, 8.416], [9.996, 4.489, 1.938], [8.292, 4.978, 9.848], [4.718, 0.313, 0.016], [2.192, 8.405, 7.057], [10.615, 5.393, 6.144], [5.266, 2.503, 4.668], [9.873, 10.659, 6.986], [6.331, 3.153, 1.04], [10.711, 8.51, 10.071], [8.269, 8.037, 4.35], [6.363, 8.337, 1.268], [3.791, 11.339, 3.34], [7.631, 0.329, 3.262], [4.532, 6.302, 4.271], [11.098, 2.902, 8.894], [2.801, 3.409, 10.639], [5.581, 10.75, 6.874]], "O": [[6.306, 5.624, 0.447], [0.834, 11.119, 5.48], [10.838, 10.93, 2.856], [1.755, 2.163, 8.858], [4.032, 5.564, 10.612], [2.321, 1.62, 2.801], [4.247, 7.072, 1.277], [6.181, 7.738, 3.503], [0.866, 7.235, 11.336], [6.53, 4.026, 8.657], [8.193, 9.739, 2.494], [3.964, 3.98, 8.326], [2.547, 1.138, 11.451], [8.898, 8.838, 8.426], [0.927, 4.756, 7.52], [4.284, 8.781, 8.256], [4.155, 4.325, 1.304], [0.029, 10.055, 0.262], [3.088, 1.068, 5.584], [5.401, 1.454, 2.376], [3.89, 6.875, 6.291], [0.88, 7.787, 5.09], [0.811, 4.742, 0.976], [9.587, 4.5, 8.041], [11.488, 6.987, 8.301], [7.067, 8.766, 6.529], [2.464, 11.023, 7.649], [7.219, 6.839, 8.53], [7.484, 3.144, 3.225], [3.044, 9.798, 10.525], [8.514, 5.616, 3.58], [8.737, 0.782, 5.176], [0.211, 8.055, 2.669], [8.783, 2.398, 9.429], [11.122, 1.798, 11.008], [0.851, 5.003, 10.002], [5.568, 8.73, 10.568], [11.456, 5.634, 3.761], [10.109, 9.424, 5.039], [4.949, 2.444, 10.147], [2.315, 6.468, 3.234], [8.545, 3.452, 0.367], [11.2, 2.715, 2.655], [10.27, 5.734, 11.324], [9.241, 0.673, 1.509], [4.676, 10.08, 1.538], [8.912, 6.995, 6.433], [1.874, 10.203, 2.72], [11.575, 9.981, 8.549], [7.69, 11.445, 7.806], [6.446, 4.608, 5.073], [5.485, 1.996, 7.365], [3.264, 10.051, 5.449], [10.486, 1.423, 7.212], [0.664, 3.36, 5.267], [2.453, 6.679, 8.646], [8.7, 8.832, 0.001], [3.605, 3.994, 4.712], [5.129, 10.947, 9.389], [9.428, 11.153, 10.709], [9.037, 3.688, 5.29], [7.022, 0.899, 11.438], [5.79, 0.131, 4.83]], "Si": [[5.262, 3.014, 8.638], [4.419, 9.485, 9.702], [7.996, 7.815, 7.498], [4.652, 5.699, 0.513], [1.057, 5.923, 8.626], [0.836, 6.926, 3.683], [0.312, 5.736, 11.404], [2.375, 11.288, 6.072], [7.864, 4.321, 4.327]]}}, "structure_relaxed_by_dft": {"cubic_cell_side_angstrom": 11.567, "positions_angstrom": {"Hf": [[0.229, 9.685, 3.99], [9.042, 1.512, 11.197], [9.694, 10.276, 1.089]], "La": [[0.631, 0.849, 1.449], [8.094, 2.24, 7.196], [1.79, 3.866, 3.113], [2.291, 8.572, 1.095], [2.444, 3.109, 6.695], [7.501, 10.301, 9.855], [10.83, 1.638, 4.751], [1.369, 11.488, 9.654], [4.833, 6.273, 8.39], [9.951, 4.47, 1.947], [8.283, 4.975, 9.834], [4.716, 0.285, 0.011], [2.199, 8.375, 7.047], [10.598, 5.409, 6.138], [5.261, 2.512, 4.63], [9.872, 10.638, 7.016], [6.32, 3.141, 0.999], [10.701, 8.488, 10.081], [8.232, 8.054, 4.37], [6.365, 8.328, 1.275], [3.769, 11.331, 3.332], [7.613, 0.352, 3.224], [4.503, 6.301, 4.242], [11.09, 2.892, 8.871], [2.795, 3.404, 10.626], [5.556, 10.765, 6.858]], "O": [[6.308, 5.615, 0.414], [0.84, 11.071, 5.492], [10.822, 10.941, 2.865], [1.761, 2.151, 8.84], [4.015, 5.552, 10.591], [2.291, 1.614, 2.822], [4.251, 7.062, 1.278], [6.161, 7.72, 3.509], [0.883, 7.206, 11.333], [6.516, 4.026, 8.654], [8.173, 9.739, 2.494], [3.947, 3.957, 8.333], [2.555, 1.138, 11.461], [8.897, 8.821, 8.44], [0.934, 4.748, 7.495], [4.294, 8.738, 8.254], [4.16, 4.316, 1.306], [0.038, 10.034, 0.275], [3.084, 1.065, 5.595], [5.398, 1.46, 2.347], [3.876, 6.854, 6.278], [0.847, 7.755, 5.092], [0.824, 4.694, 0.96], [9.584, 4.493, 8.027], [11.468, 6.976, 8.287], [7.053, 8.783, 6.554], [2.493, 10.972, 7.65], [7.204, 6.831, 8.543], [7.498, 3.201, 3.169], [3.05, 9.774, 10.519], [8.516, 5.665, 3.595], [8.672, 0.852, 5.145], [0.131, 8.052, 2.673], [8.778, 2.397, 9.41], [11.117, 1.783, 10.986], [0.84, 4.98, 9.977], [5.585, 8.766, 10.581], [11.447, 5.597, 3.741], [10.071, 9.453, 5.043], [4.957, 2.432, 10.157], [2.292, 6.531, 3.175], [8.535, 3.436, 0.346], [11.159, 2.713, 2.645], [10.251, 5.733, 11.315], [9.251, 0.677, 1.495], [4.695, 10.069, 1.566], [8.884, 6.986, 6.431], [1.866, 10.157, 2.744], [0.007, 9.964, 8.56], [7.692, 11.449, 7.792], [6.438, 4.597, 5.073], [5.486, 1.984, 7.356], [3.287, 10.028, 5.432], [10.471, 1.418, 7.201], [0.663, 3.328, 5.26], [2.455, 6.673, 8.641], [8.7, 8.81, 0.02], [3.597, 3.991, 4.691], [5.114, 10.945, 9.346], [9.437, 11.12, 10.686], [9.035, 3.706, 5.269], [7.032, 0.844, 11.414], [5.774, 0.14, 4.804]], "Si": [[5.257, 2.999, 8.636], [4.423, 9.474, 9.683], [7.982, 7.808, 7.508], [4.653, 5.69, 0.502], [1.061, 5.912, 8.609], [0.802, 6.922, 3.663], [0.313, 5.708, 11.39], [2.387, 11.253, 6.072], [7.86, 4.351, 4.314]]}}, "run_times": ["melt and quench on the learned potential PET-MAD-S 1.6 (with VASP's single points, to correct its pressure), 6 runs (101 to 104 atoms): 8,299 to 14,645 s each on 4 vCPUs (AMD EPYC).", "r²SCAN+rVV10 relaxation in VASP, 6 runs (101 to 104 atoms): 534 to 1,009 s each on 16 vCPUs (AMD EPYC, Intel Xeon).", "r²SCAN response to a field in VASP, 4 runs (101 to 104 atoms): 2,601 to 4,537 s each on 16 vCPUs (AMD EPYC, Intel Xeon).", "r²SCAN+rVV10 force constants in VASP, 4 runs (101 to 104 atoms): 796 to 1,649 s each on 16 vCPUs (AMD EPYC, Intel Xeon).", "r²SCAN+rVV10 elastic constants in VASP, 6 runs (101 to 104 atoms): 1,631 to 5,226 s each on 16 vCPUs (AMD EPYC, Intel Xeon).", "HSE06 levels in VASP, 4 runs (101 to 104 atoms): 512 to 607 s each on 16 vCPUs (AMD EPYC).", "r²SCAN optical spectrum in VASP, 4 runs (101 to 104 atoms): 1,345 to 1,771 s each on 16 vCPUs (AMD EPYC)."]}